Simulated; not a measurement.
{"formula": "CaMg2N2", "space_group": "P-3m1", "property": "Seebeck coefficient against doping and temperature", "of": {"carriers": "electrons"}, "method": {"name": "Boltzmann equation at a constant relaxation time, on r²SCAN's bands with spin–orbit coupling", "program": "The DFT code and BoltzTraP2 26.3.1"}, "notes": ["BoltzTraP2 interpolated the bands from 185 k-points that symmetry leaves distinct, and misses further points near the edges by about 2 meV.", "Each mass is that of one parabolic band with as many electrons and the same conductivity or Seebeck coefficient.", "The values without an axis are for grains of all orientations side by side.", "While one sign of carrier conducts, the coefficient depends on how the relaxation time changes with energy, and not on its length. The second set of values has scattering in proportion to the density of states, which in doped crystals missed measurements by more, nearly always falling short, and sometimes had the wrong sign.", "Doping only moves the Fermi level in the static crystal's bands, which is crude at 10²¹ per cm³. Phonon drag and polarons are left out, and whether the crystal can be so doped or so heated isn't calculated.", "The remaining notes are on the crystal's structure and ground state.", "The gap in r²SCAN is typically 20 to 30% too narrow, by our tests."], "caution": "Some of these results are doubtful; see the notes after them.", "values": {"net_doping_per_cm3": [1e+18, 1e+19, 1e+20, 1e+21], "seebeck_coefficient_microvolt_per_K": {"300 K": [-325, -154, -114, -47], "600 K": [-508, -325, -200, -89], "900 K": [-632, -438, -266, -124]}, "seebeck_coefficient_with_scattering_by_density_of_states_microvolt_per_K": {"300 K": [-265, -93, 43, -27], "600 K": [-371, -181, -26, -40], "900 K": [-458, -263, -91, -47]}, "seebeck_coefficient_by_axis_microvolt_per_K": {"a": {"300 K": [-327, -159, -128, -49], "600 K": [-527, -344, -215, -92], "900 K": [-649, -455, -279, -128]}, "c": {"300 K": [-321, -146, -80, -42], "600 K": [-470, -285, -159, -79], "900 K": [-586, -393, -228, -108]}}, "conductivity_over_relaxation_time_1e18_per_ohm_m_s": {"300 K": [0.11, 1.0, 7.1, 50], "600 K": [0.081, 0.78, 6.4, 49], "900 K": [0.063, 0.62, 5.7, 47]}, "conductivity_over_relaxation_time_by_axis_1e18_per_ohm_m_s": {"a": {"300 K": [0.098, 0.95, 7.4, 60], "600 K": [0.081, 0.78, 6.9, 59], "900 K": [0.069, 0.68, 6.5, 57]}, "c": {"300 K": [0.13, 1.2, 6.5, 30], "600 K": [0.082, 0.77, 5.3, 29], "900 K": [0.052, 0.51, 4.3, 28]}}, "fermi_level_above_the_conduction_band_bottom_eV": {"300 K": [-0.03, 0.05, 0.18, 0.36], "600 K": [-0.14, -0.02, 0.13, 0.35], "900 K": [-0.3, -0.12, 0.07, 0.33]}, "conductivity_mass_in_electron_masses": {"300 K": [0.26, 0.27, 0.4, 0.56], "600 K": [0.35, 0.36, 0.44, 0.58], "900 K": [0.45, 0.45, 0.49, 0.6]}, "seebeck_mass_in_electron_masses": {"300 K": [0.27, 0.29, 0.9, 1.6], "600 K": [0.56, 0.62, 1.0, 1.6], "900 K": [0.98, 1.0, 1.2, 1.6]}, "highest_power_factor_over_relaxation_time_1e10_W_per_m_K2_s": {"300 K": 13, "600 K": 41, "900 K": 73}, "doping_at_that_power_factor_per_cm3": {"300 K": 4e+20, "600 K": 6e+20, "900 K": 9e+20}, "seebeck_coefficient_at_that_power_factor_microvolt_per_K": {"300 K": -80, "600 K": -114, "900 K": -130}, "with_a_coefficient_of_at_least_100_microvolt_per_K": {"highest_power_factor_over_relaxation_time_1e10_W_per_m_K2_s": {"300 K": 12}, "doping_at_that_power_factor_per_cm3": {"300 K": 2e+20}, "seebeck_coefficient_at_that_power_factor_microvolt_per_K": {"300 K": -100}}, "gap_of_these_bands_eV": 2.77}, "structure": {"cell": {"a": 3.53, "c": 6.056}, "sites": [["Ca", "1a", 0, 0, 0], ["Mg", "2d", "1/3", "2/3", 0.3598], ["N", "2d", "1/3", "2/3", 0.7331]], "relaxed_in": "r²SCAN", "starting_structure": "a calculated one from the Materials Project"}, "ground_state": {"method": "r²SCAN", "program": "dft", "energy_above_hull_meV_per_atom": 0, "magnetic_order": "none"}, "notes_on_the_results": {"notes": ["The bands have a gap of 2.77 eV, against a gap of 2.77 eV without spin–orbit coupling.", "Within 0.3 eV of their bottom, the conduction bands have minima at Γ (one valley) and at M (3 valleys, 0.17 eV higher). Valleys with a barrier of under 15 meV between them count as one.", "The highest power factor is sought among the dopings of 10¹⁷ to 10²¹ per cm³ that give the coefficient the carriers' own sign, and leave the Fermi level within 0.5 eV of the gap. At 300 K its coefficient is under 100 μV/K in size, so the carriers' own conduction of heat would leave a poor thermoelectric."], "on_the_method": {"known_error": "In our only tests with gaps over 1 eV in r²SCAN, on three oxides and TiCoSb, whose gaps reach 2.2 eV, it fell short of all 14 measured coefficients, typically by a third."}}, "run_times": {"this_property": ["r²SCAN+SOC single point with band energies, 2 runs (5 atoms, 196 k-points): 8 s (bands at 15 k-points) and 11 s (bands at 76 k-points) on 4 vCPUs (AMD EPYC).", "r²SCAN+SOC single point with band energies (5 atoms, 196 k-points, bands at 130 k-points): 8 s on 16 vCPUs (AMD EPYC).", "BoltzTraP2, band interpolation and Boltzmann transport (5 atoms, 6 bands, 185 irreducible k-points): 7 s on 4 vCPUs (AMD EPYC).", "BoltzTraP2, band interpolation and search for valleys (5 atoms, 6 bands, 185 irreducible k-points): 4 s on 4 vCPUs (AMD EPYC).", "Together these used 4.1 vCPU-minutes."]}}